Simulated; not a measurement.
{"formula": "Y6IrSb2", "space_group": "P-62m", "property": "Mössbauer parameters", "of": {"nucleus": "193Ir"}, "method": {"name": "r²SCAN+rVV10", "program": "dft", "known_error": "These runs use the DFT code's usual PAW data, as the ground state did."}, "notes": ["The hyperfine field rests on the calculated magnetic order, leaves out its orbital and dipolar parts, which can be as large, and isn't given as a value. It has hardly been tested at this nucleus, and may be several times off.", "Spin–orbit coupling is left out, which can move the gradients at and beside Ir and Sb. In our tests it moved some heavy elements' by next to nothing, and Bi's in Bi₂Se₃ by over half.", "The gradients are those of the magnetic state, whose order, uneven filling of the orbitals or slight distortion can give a site a gradient or an asymmetry that the structure's symmetry forbids.", "The remaining notes are on the crystal's structure and ground state.", "r²SCAN+rVV10 can give a metal moments that are too large, or that the real one lacks, and can choose the wrong order."], "structure": {"cell": {"a": 8.234, "c": 4.145}, "sites": [["Y", "3f", 0.3994, 0, 0], ["Y", "3g", 0.7591, 0, 0.5], ["Ir", "1a", 0, 0, 0], ["Sb", "2d", "1/3", "2/3", 0.5]], "relaxed_in": "r²SCAN+rVV10", "starting_structure": "a calculated one from the Open Quantum Materials Database"}, "values": {"sites": {"Ir": {"isomer_shift_mm_per_s": 2.15, "quadrupole_splitting_mm_per_s": 3.44, "Vzz_1e21_V_per_m2": 22.3, "asymmetry": 0, "Vzz_axis": "along c", "contact_hyperfine_field_T": null}}}, "ground_state": {"method": "r²SCAN+rVV10", "program": "dft", "energy_above_hull_meV_per_atom": 19, "magnetic_order": "ferromagnetic"}, "notes_on_the_results": {"notes": ["The parameters are for atoms at rest. Velocities are for the γ ray of 73 keV. The splitting has the sign of eQVzz, for the ground level's tabulated quadrupole moment Q of +751 mb (Stone, IAEA, INDC(NDS)-0833, 2021).", "At Ir the calculation gives a contact hyperfine field of +8.5 T, counted as positive along the crystal's net spin moment.", "By Löwdin's projections in the DFT code, Ir's d orbitals hold 8.07 electrons, and dxy + dx²−y² − (dxz + dyz)/2 − dz² is 0.00, with z along the axis of Vzz. These counts move charge from anions to cations, so they compare only between sites with like neighbours, and to about 0.03 electron. A positive imbalance makes Vzz more positive, but uneven p orbitals, which aren't counted, often outweigh it.", "The isomer shift is against Ir metal, from the density at the nucleus by a straight line that is fitted to the measured shifts of 7 sites. So few sites make the known error itself unsure, and five of them are complex ions, which we calculated in salts of our own choice."]}, "run_times": {"this_property": ["r²SCAN+rVV10 single point with electric field gradients (9 atoms, 2,000 k-points, spin-polarised): 2.2 min on 16 vCPUs (Intel Xeon).", "r²SCAN+rVV10 single point with electric field gradients on a coarser k-mesh as a check (9 atoms, 960 k-points, spin-polarised): 5.4 min on 4 vCPUs (Intel Xeon).", "r²SCAN+rVV10 single point (9 atoms, 432 k-points, spin-polarised): 54 s on 16 vCPUs (AMD EPYC).", "Together these used 71 vCPU-minutes."]}}